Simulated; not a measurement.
{"formula": "AsTe", "space_group": "Fm-3m", "property": "electron–phonon coupling and superconductivity", "method": {"name": "An attempt at harmonic phonons and their coupling to the electrons by linear response in r²SCAN, without spin–orbit coupling, and then at the isotropic Eliashberg equations, with an assumed μ* of 0.13, the conventional value (arXiv:cond-mat/9604124), which we take at the phonons' root mean square energy", "program": "dft", "known_error": "In our tests, several metals that have been made had an imaginary phonon in PBEsol, and of the 48 that didn't, three had one in r²SCAN."}, "notes": ["The second relaxation and the linear response have no dispersion forces.", "The remaining notes are on the crystal's structure and ground state.", "A real form can lie above another if it is made at high pressure or temperature. DFT can also misrank two forms, as r²SCAN puts rutile above anatase, and hcp Co above bcc."], "caution": "Some of these results are doubtful; see the notes after them.", "structure": {"cell": {"a": 5.875}, "sites": [["As", "4a", 0, 0, 0], ["Te", "4b", 0.5, 0.5, 0.5]], "relaxed_in": "r²SCAN+rVV10", "starting_structure": "a calculated one from the Materials Project"}, "values": {"electron_phonon_coupling_lambda": null, "superconducting_temperature_K": null}, "ground_state": {"method": "r²SCAN+rVV10", "program": "dft", "energy_above_hull_meV_per_atom": 125, "magnetic_order": "none"}, "notes_on_the_results": {"notes": ["No value is given. In r²SCAN it has an imaginary harmonic phonon, of 4.0i meV at q = (0.2, 0.2, 0.2) in the reciprocal axes of the cell that is given. The crystal may distort, or be held by its atoms' own motion, or the functional may be wrong. A mode this small can also come from too few k-points. Over the two modes of that frequency, As has 65% of the atoms' mean square displacement and Te 35%. Of the mean square motion between As and its nearest neighbours (Te), 33% is along the bonds and the rest across them. The run stops at the first phonon past about 2.5i meV, so any that it hadn't reached may be more strongly imaginary. There were 3 runs, in which the phonons' mesh, the k-points and the Fermi surface's mesh stood for supercells of the following widths. At 13, 38 and 100 Å, some phonons came out imaginary between the calculated wavevectors, and λ was 1.60. At 17, 33 and 117 Å, some phonons came out imaginary between the calculated wavevectors. At 21, 42 and 117 Å, a calculated phonon was imaginary, at 4.0i meV. The last run that gave numbers is the one at 13, 38 and 100 Å.", "The run's numbers follow all the same. They may be far off.", "The DFT code relaxed the crystal again in r²SCAN, where its volume is 1.4% larger. Linear response gave its harmonic phonons and their coupling to the electrons, on a mesh that stands for a supercell 13 Å wide. The electrons' smearing of 0.4 eV, with which the phonons were calculated, can hide a weak charge-density wave. For the sums over the Fermi surface, the phonons and their coupling were interpolated onto a much denser mesh.", "Coupling: λ = 1.60, with 0.48 states per eV per atom at r²SCAN's Fermi level. The phonons that couple have a logarithmic mean of 8.7 meV and a root mean square of 9.7 meV, so λ⟨ω²⟩ = 152 meV². That product goes inversely as the mass of the atoms that move, so it weighs light atoms most, and compares the strength of scattering only between crystals of like masses. The highest phonon is 19.5 meV.", "Phonons under 8.7 meV give half of λ. By wavevector, the 26% of the zone that couples most strongly gives half. The three lowest of the 6 branches give 71%. By the atoms that move, As gives 0.70 and Te gives 0.90.", "Transition: the isotropic Eliashberg equations give 12.0 K with an assumed repulsion of μ* = 0.13 at the phonons' root mean square energy, 13.4 K with 0.10 and 10.6 K with 0.16. McMillan's formula gives 11.2 K, and Allen and Dynes's 12.4 K.", "The anisotropic equations, which let the gap vary over the Fermi surface as it can in a clean crystal, and follow the density of states away from the Fermi level, give 12.2 K. At a quarter of that temperature, the middle 90% of the states at the Fermi level have gaps of 1.88 to 2.65 meV, a spread of 33% of their mean.", "The coupling makes the electrons 1 + λ = 2.60 times as heavy, and with that their heat capacity over the temperature is γ = 5.92 mJ/(mol K²) per formula unit. The bands alone give a plasma energy of E = 11.2 eV and a Fermi speed of v = 1.60 × 10⁶ m/s, in the mean over directions. Without defects, the London penetration depth is then ħc√(1 + λ)/E = 28 nm. Mitrović's fit gives a superconducting gap of Δ = 2.29 meV for the isotropic transition, and so a coherence length of ħv/(πΔ(1 + λ)) = 56.4 nm.", "With an eighth of the points on the mesh for the Fermi surface, λ comes out 1% lower, and the transition within 0.1 K. The full mesh's density of states is within 3% of the converged one. These numbers are from the run at 13, 38 and 100 Å. The usual correction of the interpolated phonons, from the Fermi surface's mesh, couldn't be had, so they are interpolated plainly, which can put λ a fifth or more off.", "Its λ is over 1.3, and one so large is often overstated. In our test, three compounds with one got about two to four times the λ that measurements give.", "The remaining notes are on the crystal's structure and ground state.", "Another structure of this formula, one built by analogy with a form of SbTe, in space group P-3m1, whose strongest bonds, judged by their lengths, form layers, lies 88 meV per atom below the crystal."]}, "run_times": {"this_property": ["r²SCAN single point (2 atoms, 6×6×6 k-mesh): 4 s on 4 vCPUs (AMD EPYC).", "r²SCAN relaxation, 2 runs (2 atoms): 7 s (12×12×12 k-mesh, 4 steps) and 10 s (16×16×16 k-mesh, 3 steps) on 4 vCPUs (AMD EPYC).", "r²SCAN DFPT electron–phonon coupling with its ground state, Boltzmann resistivity and Eliashberg equations (2 atoms, 9×9×9 k-mesh, 3×3×3 q-mesh, 24×24×24 fine k- and q-mesh): 3.7 min on 16 vCPUs (AMD EPYC).", "r²SCAN DFPT electron–phonon coupling with its ground state, Boltzmann resistivity and Eliashberg equations, stopped early after an imaginary phonon, 2 runs (2 atoms): 55 s (10×10×10 k-mesh, 5×5×5 q-mesh) and 5.3 min (8×8×8 k-mesh, 4×4×4 q-mesh) on 16 vCPUs (AMD EPYC).", "Together these used 2.7 vCPU-hours."]}}